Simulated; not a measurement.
{"series": "P in the voids of amorphous conductors", "what_changes": "the host", "about": "These values are gathered from the members' own records, and the series may have further members that aren't given here. A pair of members is compared in the methods that have both. The methods disagree on it if two put it in opposite orders, each by more than any stated margin, and it's otherwise too close to tell if one is within that margin. Signs are counted likewise. A percentage is null where the mean size is within the margin. Agreement between methods doesn't show that they're right.", "quantities": [{"quantity": "the mean solution energy of an extra atom that was put into a void, against its element, in eV", "methods_and_checks": [{"for": ["amorphous Al₆₀Ti₄₀", "amorphous Co₅₀Ta₅₀", "amorphous Co₅₀Zr₅₀", "amorphous Co₅₅W₄₅", "amorphous Cu₅₀Ta₅₀", "amorphous Cu₅₀Zr₅₀", "amorphous Ir₄₅Ta₅₅", "amorphous Ni₅₀Ta₅₀", "amorphous Ni₅₀Zr₅₀", "amorphous Ni₆₀Nb₄₀", "amorphous Ru₅₀Ta₅₀", "amorphous Ru₅₀Ti₅₀", "amorphous Ru₅₀Zr₅₀", "amorphous Ru₇₀Ta₃₀", "amorphous Ti₆₀Ni₄₀"], "about": "Plane-wave PAW DFT, on paths that a learned potential proposed, in cells of 100 to 120 atoms that learned potentials quenched. The other methods are single points on them, and PBEsol's and RPBE's are scaled to their own volumes. This missed its check. In 16 scored cases in glasses of metals alone, the main method's mean barrier was on average 48% from the measured activation energy of diffusion (Hahn et al., 1987; Dörner and Mehrer, 1991; Sharma et al., 1994; Faupel et al., 2003; Rigoni et al., 2024), and too low in all, where our mark was 20%. So these single hops' barriers and rates shouldn't be taken for those of long-range diffusion. Changes between guests in one glass were off by a mean of 0.18 eV, or 65% of their measured size, and 8 of the 8 over 0.3 eV had the right sign. Ag's mean barrier in CuZr was 32% over a doubtful measurement that we had set aside beforehand. No solution energy was checked. Sites differ, so in nitrides and carbides a case's mean solution energy has a standard error of about 0.24 eV (34% of its typical size), and its mean barrier one of 0.23 eV (18%). In other hosts those are 0.16 eV (26%) and 0.18 eV (16%)."}, {"for": ["amorphous Co₂₀Fe₆₀B₂₀", "amorphous Co₆₉W₁₄P₁₇", "amorphous Fe₄₀Ni₄₀B₂₀", "amorphous Ni₈₀P₂₀", "amorphous Ru₇₂B₂₈", "amorphous Ru₈₀P₂₀"], "about": "Plane-wave PAW DFT, on paths that a learned potential proposed, in cells of 100 to 120 atoms that learned potentials quenched. The other methods are single points on them, and PBEsol's and RPBE's are scaled to their own volumes. This missed its check. In 16 scored cases in Pd–Cu–Si and Fe–Ni–B glasses, the main method's mean barrier was on average 58% from the measured activation energy of diffusion (as tabulated by Faupel et al., Rev. Mod. Phys., 2003), and too low in all, where our mark was 25%. So these single hops' barriers and rates shouldn't be taken for those of long-range diffusion. Changes between guests in one glass were off by a mean of 0.84 eV, or 95% of their measured size, and 29 of the 45 over 0.3 eV had the right sign. No solution energy was checked. Sites differ, so in nitrides and carbides a case's mean solution energy has a standard error of about 0.24 eV (34% of its typical size), and its mean barrier one of 0.23 eV (18%). In other hosts those are 0.16 eV (26%) and 0.18 eV (16%)."}, {"for": ["amorphous Hf₄₁Si₁₁N₄₈", "amorphous MoN", "amorphous Mo₂C", "amorphous Mo₃₆Si₁₈N₄₆", "amorphous NbN", "amorphous Ru₃₇Ta₃₇N₂₆", "amorphous Ru₄₆W₂₈N₂₆", "amorphous TaB₂", "amorphous TaC", "amorphous TaN", "amorphous Ta₂N", "amorphous Ta₃₆Si₁₄N₅₀", "amorphous Ta₄N", "amorphous Ta₄N₅", "amorphous Ta₄₀W₃₅Si₂₅", "amorphous Ta₅₀C₂₅N₂₅", "amorphous Ta₅₀N₃₂O₁₈", "amorphous Ta₅₀Si₂₀N₃₀", "amorphous Ta₇₅Si₂₅", "amorphous TiB₂", "amorphous TiN", "amorphous TiSi", "amorphous Ti₃₅Al₁₅N₅₀", "amorphous Ti₃₅Si₂₂N₄₃", "amorphous Ti₃₇Al₂₇C₃₆", "amorphous Ti₃₈B₂₅N₃₇", "amorphous Ti₄₂C₁₇N₄₁", "amorphous Ti₄₂Si₈N₅₀", "amorphous Ti₄₇N₃₃O₂₀", "amorphous VN", "amorphous WN", "amorphous WSi₂", "amorphous W₂C", "amorphous W₂N", "amorphous W₃₆Si₁₄N₅₀", "amorphous W₄N", "amorphous W₅₀Si₂₀N₃₀", "amorphous W₆₄B₂₀N₁₆", "amorphous ZrB₂", "amorphous Zr₄₁Si₁₁N₄₈"], "about": "Plane-wave PAW DFT, on paths that a learned potential proposed, in cells of 100 to 120 atoms that learned potentials quenched. The other methods are single points on them, and PBEsol's and RPBE's are scaled to their own volumes. This missed its check. It rests on three loose measurements of Cu's activation energy, with a mark of 25% on average. The last probably includes the energy of solution, and our mean top over the element is 58% under it. We found no value that we could use for amorphous Ta–N, Ta–Si–N, Ti–Si–N, W–N or a carbide. In 32 scored cases in metallic glasses the same barrier was on average 53% off, and too low in all. So these single hops' barriers and rates shouldn't be taken for those of long-range diffusion. No solution energy was checked. Sites differ, so in nitrides and carbides a case's mean solution energy has a standard error of about 0.24 eV (34% of its typical size), and its mean barrier one of 0.23 eV (18%). In other hosts those are 0.16 eV (26%) and 0.18 eV (16%)."}], "members": [{"member": "amorphous Al₆₀Ti₄₀"}, {"member": "amorphous Co₂₀Fe₆₀B₂₀"}, {"member": "amorphous Co₅₀Ta₅₀"}, {"member": "amorphous Co₅₀Zr₅₀"}, {"member": "amorphous Co₅₅W₄₅"}, {"member": "amorphous Co₆₉W₁₄P₁₇"}, {"member": "amorphous Cu₅₀Ta₅₀", "note": "Its record has doubts on 1 of 6 places.", "PBEsol": -1.38, "RPBE": -1.04}, {"member": "amorphous Cu₅₀Zr₅₀", "note": "Its record has doubts on 1 of 6 places.", "r²SCAN": -2.49, "PBEsol": -2.45, "RPBE": -2.22}, {"member": "amorphous Fe₄₀Ni₄₀B₂₀"}, {"member": "amorphous Hf₄₁Si₁₁N₄₈", "note": "In 1 of 6 places it took a host atom's site. Its record has doubts on 1 of 6 places.", "r²SCAN": -0.88, "PBEsol": -0.78, "RPBE": -0.61}, {"member": "amorphous Ir₄₅Ta₅₅", "r²SCAN": -1.21, "PBEsol": -1.42, "RPBE": -1.05}, {"member": "amorphous MoN"}, {"member": "amorphous Mo₂C", "note": "In 1 of 6 places it took a host atom's site.", "r²SCAN": -0.27, "PBEsol": -0.53, "RPBE": -0.17}, {"member": "amorphous Mo₃₆Si₁₈N₄₆"}, {"member": "amorphous NbN", "note": "In 1 of 6 places it took a host atom's site. Its record has doubts on 1 of 6 places.", "PBEsol": 0.58, "RPBE": 0.88}, {"member": "amorphous Ni₅₀Ta₅₀", "r²SCAN": -1.56, "PBEsol": -1.65, "RPBE": -1.38}, {"member": "amorphous Ni₅₀Zr₅₀", "r²SCAN": -2.44, "PBEsol": -2.4, "RPBE": -2.12}, {"member": "amorphous Ni₆₀Nb₄₀", "note": "In 1 of 6 places it took a host atom's site.", "r²SCAN": -1.75, "PBEsol": -1.82, "RPBE": -1.54}, {"member": "amorphous Ni₈₀P₂₀"}, {"member": "amorphous Ru₃₇Ta₃₇N₂₆", "note": "In 3 of 6 places it took a host atom's site.", "PBEsol": -0.52, "RPBE": -0.15}, {"member": "amorphous Ru₄₆W₂₈N₂₆", "note": "In 1 of 6 places it took a host atom's site. Its record has doubts on 1 of 6 places.", "r²SCAN": -0.8, "PBEsol": -0.88, "RPBE": -0.49}, {"member": "amorphous Ru₅₀Ta₅₀", "PBEsol": -1.85, "RPBE": -1.54}, {"member": "amorphous Ru₅₀Ti₅₀", "note": "In 2 of 6 places it took a host atom's site. Its record has doubts on 3 of 6 places.", "r²SCAN": -2.1, "PBEsol": -2.22, "RPBE": -1.87}, {"member": "amorphous Ru₅₀Zr₅₀", "r²SCAN": -2.02, "PBEsol": -2.05, "RPBE": -1.76}, {"member": "amorphous Ru₇₀Ta₃₀", "r²SCAN": -1.66, "PBEsol": -1.81, "RPBE": -1.49}, {"member": "amorphous Ru₇₂B₂₈", "note": "In 3 of 6 places it took a host atom's site. Its record has doubts on 1 of 6 places.", "r²SCAN": -0.88, "PBEsol": -0.98, "RPBE": -0.73}, {"member": "amorphous Ru₈₀P₂₀", "note": "Its record has doubts on 2 of 6 places.", "r²SCAN": -0.72, "RPBE": -0.63}, {"member": "amorphous TaB₂", "note": "In 4 of 6 places it took a host atom's site.", "PBEsol": 0.5, "RPBE": 0.92}, {"member": "amorphous TaC", "note": "Its record has doubts on 2 of 6 places."}, {"member": "amorphous TaN", "note": "Its record has doubts on 2 of 6 places.", "PBEsol": -0.12, "RPBE": 0.36}, {"member": "amorphous Ta₂N", "note": "In 1 of 6 places it took a host atom's site. Its record has doubts on 2 of 6 places.", "r²SCAN": -1.88, "PBEsol": -2.08, "RPBE": -1.64}, {"member": "amorphous Ta₃₆Si₁₄N₅₀", "note": "Its record has doubts on 2 of 6 places.", "r²SCAN": 0.46, "PBEsol": 0.11}, {"member": "amorphous Ta₄N", "r²SCAN": -2.5, "PBEsol": -2.58, "RPBE": -2.2}, {"member": "amorphous Ta₄N₅", "note": "In 2 of 6 places it took a host atom's site. Its record has doubts on 3 of 6 places.", "r²SCAN": -0.12, "PBEsol": -0.36, "RPBE": 0.12}, {"member": "amorphous Ta₄₀W₃₅Si₂₅", "note": "Its record has doubts on 1 of 6 places.", "r²SCAN": -0.62, "PBEsol": -0.82, "RPBE": -0.5}, {"member": "amorphous Ta₅₀C₂₅N₂₅", "note": "Its record has doubts on 2 of 6 places.", "PBEsol": 0.0}, {"member": "amorphous Ta₅₀N₃₂O₁₈", "note": "In 3 of 6 places it took a host atom's site. Its record has doubts on 2 of 6 places.", "r²SCAN": -0.88, "PBEsol": -1.01, "RPBE": -0.53}, {"member": "amorphous Ta₅₀Si₂₀N₃₀", "note": "In 2 of 6 places it took a host atom's site. Its record has doubts on 1 of 6 places.", "r²SCAN": 0.03, "PBEsol": -0.19, "RPBE": 0.09}, {"member": "amorphous Ta₇₅Si₂₅", "note": "In 1 of 6 places it took a host atom's site. Its record has doubts on 2 of 6 places.", "r²SCAN": -1.17, "PBEsol": -1.29, "RPBE": -0.97}, {"member": "amorphous TiB₂"}, {"member": "amorphous TiN", "note": "In 2 of 4 places it took a host atom's site. Its record has doubts on 1 of 4 places.", "PBEsol": -0.41, "RPBE": -0.24}, {"member": "amorphous TiSi", "note": "In 2 of 6 places it took a host atom's site. Its record has doubts on 1 of 6 places.", "r²SCAN": -0.4, "RPBE": -0.29}, {"member": "amorphous Ti₃₅Al₁₅N₅₀", "note": "In 2 of 6 places it took a host atom's site. Its record has doubts on 2 of 6 places.", "r²SCAN": -0.06, "PBEsol": -0.06}, {"member": "amorphous Ti₃₅Si₂₂N₄₃"}, {"member": "amorphous Ti₃₇Al₂₇C₃₆", "note": "In 1 of 6 places it took a host atom's site. Its record has doubts on 1 of 6 places.", "r²SCAN": -0.49}, {"member": "amorphous Ti₃₈B₂₅N₃₇", "note": "In 2 of 6 places it took a host atom's site. Its record has doubts on 1 of 6 places.", "PBEsol": 0.31, "RPBE": 0.71}, {"member": "amorphous Ti₄₂C₁₇N₄₁", "note": "Its record has doubts on 1 of 6 places.", "r²SCAN": 0.42, "PBEsol": 0.06, "RPBE": 0.73}, {"member": "amorphous Ti₄₂Si₈N₅₀", "note": "In 2 of 6 places it took a host atom's site. Its record has doubts on 2 of 6 places.", "PBEsol": -0.33, "RPBE": -0.06}, {"member": "amorphous Ti₄₇N₃₃O₂₀", "note": "In 3 of 6 places it took a host atom's site. Its record has doubts on 2 of 6 places.", "r²SCAN": -0.25, "PBEsol": -0.24, "RPBE": 0.09}, {"member": "amorphous Ti₆₀Ni₄₀"}, {"member": "amorphous VN"}, {"member": "amorphous WN", "note": "In 1 of 6 places it took a host atom's site. Its record has doubts on 4 of 6 places.", "PBEsol": 0.34}, {"member": "amorphous WSi₂", "note": "In 1 of 6 places it took a host atom's site.", "RPBE": 0.22}, {"member": "amorphous W₂C", "note": "Its record has doubts on 2 of 6 places.", "RPBE": 0.2}, {"member": "amorphous W₂N", "note": "In 1 of 6 places it took a host atom's site. Its record has doubts on 3 of 6 places.", "r²SCAN": -0.78}, {"member": "amorphous W₃₆Si₁₄N₅₀", "note": "Its record has doubts on 3 of 6 places.", "r²SCAN": 0.27, "PBEsol": -0.07, "RPBE": 0.41}, {"member": "amorphous W₄N", "note": "Its record has doubts on 1 of 6 places.", "PBEsol": -0.97, "RPBE": -0.63}, {"member": "amorphous W₅₀Si₂₀N₃₀", "note": "In 1 of 6 places it took a host atom's site. Its record has doubts on 1 of 6 places.", "r²SCAN": 0.14}, {"member": "amorphous W₆₄B₂₀N₁₆", "note": "In 2 of 6 places it took a host atom's site. Its record has doubts on 1 of 6 places.", "PBEsol": -0.42, "RPBE": 0.01}, {"member": "amorphous ZrB₂", "note": "Its record has doubts on 1 of 6 places.", "r²SCAN": 0.03, "PBEsol": -0.3, "RPBE": 0.08}, {"member": "amorphous Zr₄₁Si₁₁N₄₈", "note": "In 1 of 6 places it took a host atom's site.", "r²SCAN": -0.38, "PBEsol": -0.43, "RPBE": -0.09}]}, {"quantity": "the mean barrier of the lowest single hop that was found from where it came to rest, in eV", "methods_and_checks": [{"for": ["amorphous Al₆₀Ti₄₀", "amorphous Co₅₀Ta₅₀", "amorphous Co₅₀Zr₅₀", "amorphous Co₅₅W₄₅", "amorphous Cu₅₀Ta₅₀", "amorphous Cu₅₀Zr₅₀", "amorphous Ir₄₅Ta₅₅", "amorphous Ni₅₀Ta₅₀", "amorphous Ni₅₀Zr₅₀", "amorphous Ni₆₀Nb₄₀", "amorphous Ru₅₀Ta₅₀", "amorphous Ru₅₀Ti₅₀", "amorphous Ru₅₀Zr₅₀", "amorphous Ru₇₀Ta₃₀", "amorphous Ti₆₀Ni₄₀"], "about": "Plane-wave PAW DFT, on paths that a learned potential proposed, in cells of 100 to 120 atoms that learned potentials quenched. The other methods are single points on them, and PBEsol's and RPBE's are scaled to their own volumes. This missed its check. In 16 scored cases in glasses of metals alone, the main method's mean barrier was on average 48% from the measured activation energy of diffusion (Hahn et al., 1987; Dörner and Mehrer, 1991; Sharma et al., 1994; Faupel et al., 2003; Rigoni et al., 2024), and too low in all, where our mark was 20%. So these single hops' barriers and rates shouldn't be taken for those of long-range diffusion. Changes between guests in one glass were off by a mean of 0.18 eV, or 65% of their measured size, and 8 of the 8 over 0.3 eV had the right sign. Ag's mean barrier in CuZr was 32% over a doubtful measurement that we had set aside beforehand. No solution energy was checked. Sites differ, so in nitrides and carbides a case's mean solution energy has a standard error of about 0.24 eV (34% of its typical size), and its mean barrier one of 0.23 eV (18%). In other hosts those are 0.16 eV (26%) and 0.18 eV (16%)."}, {"for": ["amorphous Co₂₀Fe₆₀B₂₀", "amorphous Co₆₉W₁₄P₁₇", "amorphous Fe₄₀Ni₄₀B₂₀", "amorphous Ni₈₀P₂₀", "amorphous Ru₇₂B₂₈", "amorphous Ru₈₀P₂₀"], "about": "Plane-wave PAW DFT, on paths that a learned potential proposed, in cells of 100 to 120 atoms that learned potentials quenched. The other methods are single points on them, and PBEsol's and RPBE's are scaled to their own volumes. This missed its check. In 16 scored cases in Pd–Cu–Si and Fe–Ni–B glasses, the main method's mean barrier was on average 58% from the measured activation energy of diffusion (as tabulated by Faupel et al., Rev. Mod. Phys., 2003), and too low in all, where our mark was 25%. So these single hops' barriers and rates shouldn't be taken for those of long-range diffusion. Changes between guests in one glass were off by a mean of 0.84 eV, or 95% of their measured size, and 29 of the 45 over 0.3 eV had the right sign. No solution energy was checked. Sites differ, so in nitrides and carbides a case's mean solution energy has a standard error of about 0.24 eV (34% of its typical size), and its mean barrier one of 0.23 eV (18%). In other hosts those are 0.16 eV (26%) and 0.18 eV (16%)."}, {"for": ["amorphous Hf₄₁Si₁₁N₄₈", "amorphous MoN", "amorphous Mo₂C", "amorphous Mo₃₆Si₁₈N₄₆", "amorphous NbN", "amorphous Ru₃₇Ta₃₇N₂₆", "amorphous Ru₄₆W₂₈N₂₆", "amorphous TaB₂", "amorphous TaC", "amorphous TaN", "amorphous Ta₂N", "amorphous Ta₃₆Si₁₄N₅₀", "amorphous Ta₄N", "amorphous Ta₄N₅", "amorphous Ta₄₀W₃₅Si₂₅", "amorphous Ta₅₀C₂₅N₂₅", "amorphous Ta₅₀N₃₂O₁₈", "amorphous Ta₅₀Si₂₀N₃₀", "amorphous Ta₇₅Si₂₅", "amorphous TiB₂", "amorphous TiN", "amorphous TiSi", "amorphous Ti₃₅Al₁₅N₅₀", "amorphous Ti₃₅Si₂₂N₄₃", "amorphous Ti₃₇Al₂₇C₃₆", "amorphous Ti₃₈B₂₅N₃₇", "amorphous Ti₄₂C₁₇N₄₁", "amorphous Ti₄₂Si₈N₅₀", "amorphous Ti₄₇N₃₃O₂₀", "amorphous VN", "amorphous WN", "amorphous WSi₂", "amorphous W₂C", "amorphous W₂N", "amorphous W₃₆Si₁₄N₅₀", "amorphous W₄N", "amorphous W₅₀Si₂₀N₃₀", "amorphous W₆₄B₂₀N₁₆", "amorphous ZrB₂", "amorphous Zr₄₁Si₁₁N₄₈"], "about": "Plane-wave PAW DFT, on paths that a learned potential proposed, in cells of 100 to 120 atoms that learned potentials quenched. The other methods are single points on them, and PBEsol's and RPBE's are scaled to their own volumes. This missed its check. It rests on three loose measurements of Cu's activation energy, with a mark of 25% on average. The last probably includes the energy of solution, and our mean top over the element is 58% under it. We found no value that we could use for amorphous Ta–N, Ta–Si–N, Ti–Si–N, W–N or a carbide. In 32 scored cases in metallic glasses the same barrier was on average 53% off, and too low in all. So these single hops' barriers and rates shouldn't be taken for those of long-range diffusion. No solution energy was checked. Sites differ, so in nitrides and carbides a case's mean solution energy has a standard error of about 0.24 eV (34% of its typical size), and its mean barrier one of 0.23 eV (18%). In other hosts those are 0.16 eV (26%) and 0.18 eV (16%)."}], "members": [{"member": "amorphous Al₆₀Ti₄₀"}, {"member": "amorphous Co₂₀Fe₆₀B₂₀"}, {"member": "amorphous Co₅₀Ta₅₀"}, {"member": "amorphous Co₅₀Zr₅₀"}, {"member": "amorphous Co₅₅W₄₅"}, {"member": "amorphous Co₆₉W₁₄P₁₇"}, {"member": "amorphous Cu₅₀Ta₅₀", "note": "Its record has doubts on 1 of 6 places.", "r²SCAN": 0.74, "PBEsol": 0.69, "RPBE": 0.59}, {"member": "amorphous Cu₅₀Zr₅₀", "note": "Its record has doubts on 1 of 6 places.", "PBEsol": 0.99, "RPBE": 0.96}, {"member": "amorphous Fe₄₀Ni₄₀B₂₀"}, {"member": "amorphous Hf₄₁Si₁₁N₄₈", "note": "In 1 of 6 places it took a host atom's site. Its record has doubts on 1 of 6 places.", "r²SCAN": 1.74, "PBEsol": 1.6, "RPBE": 1.55}, {"member": "amorphous Ir₄₅Ta₅₅", "r²SCAN": 1.01, "RPBE": 0.92}, {"member": "amorphous MoN", "note": "In 3 of 6 places it took a host atom's site.", "r²SCAN": 1.69, "PBEsol": 1.66, "RPBE": 1.51}, {"member": "amorphous Mo₂C", "note": "In 1 of 6 places it took a host atom's site.", "r²SCAN": 1.38, "PBEsol": 1.41, "RPBE": 1.3}, {"member": "amorphous Mo₃₆Si₁₈N₄₆"}, {"member": "amorphous NbN", "note": "In 1 of 6 places it took a host atom's site. Its record has doubts on 1 of 6 places.", "r²SCAN": 1.26, "PBEsol": 1.13, "RPBE": 1.19}, {"member": "amorphous Ni₅₀Ta₅₀", "r²SCAN": 1.23, "PBEsol": 1.19}, {"member": "amorphous Ni₅₀Zr₅₀", "r²SCAN": 0.9, "PBEsol": 0.91, "RPBE": 0.83}, {"member": "amorphous Ni₆₀Nb₄₀", "note": "In 1 of 6 places it took a host atom's site.", "r²SCAN": 1.1, "PBEsol": 1.11, "RPBE": 0.99}, {"member": "amorphous Ni₈₀P₂₀"}, {"member": "amorphous Ru₃₇Ta₃₇N₂₆", "note": "In 3 of 6 places it took a host atom's site.", "r²SCAN": 1.35, "PBEsol": 1.37}, {"member": "amorphous Ru₄₆W₂₈N₂₆", "note": "In 1 of 6 places it took a host atom's site. Its record has doubts on 1 of 6 places.", "r²SCAN": 0.96, "PBEsol": 0.89, "RPBE": 0.82}, {"member": "amorphous Ru₅₀Ta₅₀", "r²SCAN": 1.13, "RPBE": 1.04}, {"member": "amorphous Ru₅₀Ti₅₀", "note": "In 2 of 6 places it took a host atom's site. Its record has doubts on 3 of 6 places.", "r²SCAN": 0.99, "RPBE": 0.89}, {"member": "amorphous Ru₅₀Zr₅₀", "r²SCAN": 0.75, "PBEsol": 0.75, "RPBE": 0.67}, {"member": "amorphous Ru₇₀Ta₃₀", "PBEsol": 1.16, "RPBE": 1.07}, {"member": "amorphous Ru₇₂B₂₈", "note": "In 3 of 6 places it took a host atom's site. Its record has doubts on 1 of 6 places.", "r²SCAN": 1.47, "PBEsol": 1.55, "RPBE": 1.37}, {"member": "amorphous Ru₈₀P₂₀", "note": "Its record has doubts on 2 of 6 places.", "r²SCAN": 0.85, "PBEsol": 0.71}, {"member": "amorphous TaB₂", "note": "In 4 of 6 places it took a host atom's site.", "r²SCAN": 1.87, "PBEsol": 2.04, "RPBE": 1.81}, {"member": "amorphous TaC", "note": "Its record has doubts on 2 of 6 places.", "PBEsol": 1.51, "RPBE": 1.38}, {"member": "amorphous TaN", "note": "Its record has doubts on 2 of 6 places.", "r²SCAN": 1.72, "PBEsol": 1.86, "RPBE": 1.54}, {"member": "amorphous Ta₂N", "note": "In 1 of 6 places it took a host atom's site. Its record has doubts on 2 of 6 places.", "r²SCAN": 2.08, "PBEsol": 2.07, "RPBE": 1.93}, {"member": "amorphous Ta₃₆Si₁₄N₅₀", "note": "Its record has doubts on 2 of 6 places.", "r²SCAN": 1.23, "RPBE": 1.08}, {"member": "amorphous Ta₄N", "r²SCAN": 2.23, "PBEsol": 2.23, "RPBE": 2.03}, {"member": "amorphous Ta₄N₅", "note": "In 2 of 6 places it took a host atom's site. Its record has doubts on 3 of 6 places.", "r²SCAN": 2.1, "PBEsol": 1.87, "RPBE": 1.91}, {"member": "amorphous Ta₄₀W₃₅Si₂₅", "note": "Its record has doubts on 1 of 6 places.", "r²SCAN": 1.22, "PBEsol": 1.15, "RPBE": 1.1}, {"member": "amorphous Ta₅₀C₂₅N₂₅", "note": "Its record has doubts on 2 of 6 places.", "r²SCAN": 1.93, "PBEsol": 1.81, "RPBE": 1.77}, {"member": "amorphous Ta₅₀N₃₂O₁₈", "note": "In 3 of 6 places it took a host atom's site. Its record has doubts on 2 of 6 places.", "r²SCAN": 1.77, "PBEsol": 1.6, "RPBE": 1.62}, {"member": "amorphous Ta₅₀Si₂₀N₃₀", "note": "In 2 of 6 places it took a host atom's site. Its record has doubts on 1 of 6 places.", "r²SCAN": 1.4, "PBEsol": 1.43, "RPBE": 1.22}, {"member": "amorphous Ta₇₅Si₂₅", "note": "In 1 of 6 places it took a host atom's site. Its record has doubts on 2 of 6 places.", "PBEsol": 1.39, "RPBE": 1.32}, {"member": "amorphous TiB₂", "note": "In 2 of 6 places it took a host atom's site. Its record has doubts on 3 of 6 places.", "r²SCAN": 1.68, "PBEsol": 1.7, "RPBE": 1.57}, {"member": "amorphous TiN", "note": "In 2 of 4 places it took a host atom's site. Its record has doubts on 1 of 4 places.", "r²SCAN": 1.84, "PBEsol": 1.72, "RPBE": 1.65}, {"member": "amorphous TiSi", "note": "In 2 of 6 places it took a host atom's site. Its record has doubts on 1 of 6 places.", "r²SCAN": 0.8, "PBEsol": 0.83, "RPBE": 0.73}, {"member": "amorphous Ti₃₅Al₁₅N₅₀", "note": "In 2 of 6 places it took a host atom's site. Its record has doubts on 2 of 6 places.", "r²SCAN": 1.55, "PBEsol": 1.25, "RPBE": 1.37}, {"member": "amorphous Ti₃₅Si₂₂N₄₃"}, {"member": "amorphous Ti₃₇Al₂₇C₃₆", "note": "In 1 of 6 places it took a host atom's site. Its record has doubts on 1 of 6 places.", "r²SCAN": 1.08, "PBEsol": 1.09, "RPBE": 0.97}, {"member": "amorphous Ti₃₈B₂₅N₃₇", "note": "In 2 of 6 places it took a host atom's site. Its record has doubts on 1 of 6 places.", "r²SCAN": 1.42, "PBEsol": 1.41, "RPBE": 1.32}, {"member": "amorphous Ti₄₂C₁₇N₄₁", "note": "Its record has doubts on 1 of 6 places.", "r²SCAN": 1.26, "PBEsol": 1.11, "RPBE": 1.09}, {"member": "amorphous Ti₄₂Si₈N₅₀", "note": "In 2 of 6 places it took a host atom's site. Its record has doubts on 2 of 6 places.", "r²SCAN": 1.38, "RPBE": 1.18}, {"member": "amorphous Ti₄₇N₃₃O₂₀", "note": "In 3 of 6 places it took a host atom's site. Its record has doubts on 2 of 6 places.", "PBEsol": 1.4, "RPBE": 1.54}, {"member": "amorphous Ti₆₀Ni₄₀"}, {"member": "amorphous VN"}, {"member": "amorphous WN", "note": "In 1 of 6 places it took a host atom's site. Its record has doubts on 4 of 6 places.", "PBEsol": 1.41, "RPBE": 1.37}, {"member": "amorphous WSi₂", "note": "In 1 of 6 places it took a host atom's site.", "r²SCAN": 1.05, "PBEsol": 1.08}, {"member": "amorphous W₂C", "note": "Its record has doubts on 2 of 6 places.", "r²SCAN": 1.66, "RPBE": 1.57}, {"member": "amorphous W₂N", "note": "In 1 of 6 places it took a host atom's site. Its record has doubts on 3 of 6 places.", "r²SCAN": 1.81, "PBEsol": 1.87, "RPBE": 1.67}, {"member": "amorphous W₃₆Si₁₄N₅₀", "note": "Its record has doubts on 3 of 6 places.", "r²SCAN": 1.31}, {"member": "amorphous W₄N", "note": "Its record has doubts on 1 of 6 places.", "r²SCAN": 1.53, "PBEsol": 1.55, "RPBE": 1.43}, {"member": "amorphous W₅₀Si₂₀N₃₀", "note": "In 1 of 6 places it took a host atom's site. Its record has doubts on 1 of 6 places.", "PBEsol": 1.31, "RPBE": 1.26}, {"member": "amorphous W₆₄B₂₀N₁₆", "note": "In 2 of 6 places it took a host atom's site. Its record has doubts on 1 of 6 places.", "r²SCAN": 1.75, "PBEsol": 1.81, "RPBE": 1.6}, {"member": "amorphous ZrB₂", "note": "Its record has doubts on 1 of 6 places.", "RPBE": 1.2}, {"member": "amorphous Zr₄₁Si₁₁N₄₈", "note": "In 1 of 6 places it took a host atom's site.", "PBEsol": 0.9, "RPBE": 0.87}]}, {"quantity": "the mean energy at that hop's top, against the guest's element, in eV", "methods_and_checks": [{"for": ["amorphous Al₆₀Ti₄₀", "amorphous Co₅₀Ta₅₀", "amorphous Co₅₀Zr₅₀", "amorphous Co₅₅W₄₅", "amorphous Cu₅₀Ta₅₀", "amorphous Cu₅₀Zr₅₀", "amorphous Ir₄₅Ta₅₅", "amorphous Ni₅₀Ta₅₀", "amorphous Ni₅₀Zr₅₀", "amorphous Ni₆₀Nb₄₀", "amorphous Ru₅₀Ta₅₀", "amorphous Ru₅₀Ti₅₀", "amorphous Ru₅₀Zr₅₀", "amorphous Ru₇₀Ta₃₀", "amorphous Ti₆₀Ni₄₀"], "about": "Plane-wave PAW DFT, on paths that a learned potential proposed, in cells of 100 to 120 atoms that learned potentials quenched. The other methods are single points on them, and PBEsol's and RPBE's are scaled to their own volumes. This missed its check. In 16 scored cases in glasses of metals alone, the main method's mean barrier was on average 48% from the measured activation energy of diffusion (Hahn et al., 1987; Dörner and Mehrer, 1991; Sharma et al., 1994; Faupel et al., 2003; Rigoni et al., 2024), and too low in all, where our mark was 20%. So these single hops' barriers and rates shouldn't be taken for those of long-range diffusion. Changes between guests in one glass were off by a mean of 0.18 eV, or 65% of their measured size, and 8 of the 8 over 0.3 eV had the right sign. Ag's mean barrier in CuZr was 32% over a doubtful measurement that we had set aside beforehand. No solution energy was checked. Sites differ, so in nitrides and carbides a case's mean solution energy has a standard error of about 0.24 eV (34% of its typical size), and its mean barrier one of 0.23 eV (18%). In other hosts those are 0.16 eV (26%) and 0.18 eV (16%)."}, {"for": ["amorphous Co₂₀Fe₆₀B₂₀", "amorphous Co₆₉W₁₄P₁₇", "amorphous Fe₄₀Ni₄₀B₂₀", "amorphous Ni₈₀P₂₀", "amorphous Ru₇₂B₂₈", "amorphous Ru₈₀P₂₀"], "about": "Plane-wave PAW DFT, on paths that a learned potential proposed, in cells of 100 to 120 atoms that learned potentials quenched. The other methods are single points on them, and PBEsol's and RPBE's are scaled to their own volumes. This missed its check. In 16 scored cases in Pd–Cu–Si and Fe–Ni–B glasses, the main method's mean barrier was on average 58% from the measured activation energy of diffusion (as tabulated by Faupel et al., Rev. Mod. Phys., 2003), and too low in all, where our mark was 25%. So these single hops' barriers and rates shouldn't be taken for those of long-range diffusion. Changes between guests in one glass were off by a mean of 0.84 eV, or 95% of their measured size, and 29 of the 45 over 0.3 eV had the right sign. No solution energy was checked. Sites differ, so in nitrides and carbides a case's mean solution energy has a standard error of about 0.24 eV (34% of its typical size), and its mean barrier one of 0.23 eV (18%). In other hosts those are 0.16 eV (26%) and 0.18 eV (16%)."}, {"for": ["amorphous Hf₄₁Si₁₁N₄₈", "amorphous MoN", "amorphous Mo₂C", "amorphous Mo₃₆Si₁₈N₄₆", "amorphous NbN", "amorphous Ru₃₇Ta₃₇N₂₆", "amorphous Ru₄₆W₂₈N₂₆", "amorphous TaB₂", "amorphous TaC", "amorphous TaN", "amorphous Ta₂N", "amorphous Ta₃₆Si₁₄N₅₀", "amorphous Ta₄N", "amorphous Ta₄N₅", "amorphous Ta₄₀W₃₅Si₂₅", "amorphous Ta₅₀C₂₅N₂₅", "amorphous Ta₅₀N₃₂O₁₈", "amorphous Ta₅₀Si₂₀N₃₀", "amorphous Ta₇₅Si₂₅", "amorphous TiB₂", "amorphous TiN", "amorphous TiSi", "amorphous Ti₃₅Al₁₅N₅₀", "amorphous Ti₃₅Si₂₂N₄₃", "amorphous Ti₃₇Al₂₇C₃₆", "amorphous Ti₃₈B₂₅N₃₇", "amorphous Ti₄₂C₁₇N₄₁", "amorphous Ti₄₂Si₈N₅₀", "amorphous Ti₄₇N₃₃O₂₀", "amorphous VN", "amorphous WN", "amorphous WSi₂", "amorphous W₂C", "amorphous W₂N", "amorphous W₃₆Si₁₄N₅₀", "amorphous W₄N", "amorphous W₅₀Si₂₀N₃₀", "amorphous W₆₄B₂₀N₁₆", "amorphous ZrB₂", "amorphous Zr₄₁Si₁₁N₄₈"], "about": "Plane-wave PAW DFT, on paths that a learned potential proposed, in cells of 100 to 120 atoms that learned potentials quenched. The other methods are single points on them, and PBEsol's and RPBE's are scaled to their own volumes. This missed its check. It rests on three loose measurements of Cu's activation energy, with a mark of 25% on average. The last probably includes the energy of solution, and our mean top over the element is 58% under it. We found no value that we could use for amorphous Ta–N, Ta–Si–N, Ti–Si–N, W–N or a carbide. In 32 scored cases in metallic glasses the same barrier was on average 53% off, and too low in all. So these single hops' barriers and rates shouldn't be taken for those of long-range diffusion. No solution energy was checked. Sites differ, so in nitrides and carbides a case's mean solution energy has a standard error of about 0.24 eV (34% of its typical size), and its mean barrier one of 0.23 eV (18%). In other hosts those are 0.16 eV (26%) and 0.18 eV (16%)."}]}]}